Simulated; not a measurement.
{"material": "amorphous Pr₀.₇Al₀.₃O₁.₅ on Ge₇Sn", "family": "amorphous insulators on silicon, germanium and other cubic channels", "design": {"channel": "Ge7Sn", "host": "Pr", "guest": "Al", "share": 0.3, "nitrogen": 0}, "what": "one cell of amorphous Pr₀.₇Al₀.₃O₁.₅", "formula": "Al12Pr28O60", "method": "Quenched from the melt with the learned potential PET-MAD, which also gave the vibrations, and relaxed with its cell in r²SCAN (our DFT code). The gap with vibrations is from one snapshot, so its difference from the gap at rest is noisy. A gap is at Γ. It passes over one filled level for every 20 anions, and up to as many empty ones that are spread over fewer than ten atoms. The optical permittivity is from r²SCAN in VASP.", "check_against_measurements": {"summary": "This method failed its check, against internal photoemission from one group on 12 channels and photoemission from seven groups on silicon. Between channels, a change in the insulator's conduction edge over the channel's valence edge was 0.68 eV off (root mean square), where 0.5 was allowed and predicting no change gives 0.70. A change of insulator was 0.69 eV off for electrons, against 0.64, and 0.87 for holes, against 0.92. Without silica, both were about twice as far off as predicting no change. Against internal photoemission, the conduction edges of insulators other than silica lay 0.5 eV too low on silicon, on average, and 0.5 eV too high on germanium. Barriers for holes were 0.7 eV too high on average, and Al₂O₃'s and HfO₂'s on silicon 0.9 to 2.3 eV too high. Nine of the alloy channels weren't compared, SiGe among them. The channel's gap, which the barrier for electrons subtracts, is unchecked, as are the density, the permittivity and the bonds.", "properties": {}}, "known_limit": "Where our DFT code holds a lanthanide's 4f shell in the core, it uses pslibrary's PAW files with an added f projector. That projector was set by agreement with VASP, so a repeat in VASP isn't wholly independent.", "caveats": ["The learned potential treated Pr as La. DFT has Pr with its 4f shell in the core, so the edges leave out any 4f levels.", "By our own rule, a cell is partly crystallised if its cations' strongest Bragg peak is over half a perfect crystal's. Glassy ones have 0.15 to 0.4 of it, and some lie between.", "The hybrid's gaps of these glasses can miss those of real films by about 2 eV either way. Silica's is 9.9 eV against a measured 8.9 (Afanas'ev and Stesmans, 2000)."], "quench_ps": 13.8, "partly_crystallised": false, "density_g_cm3": 5.749, "optical_permittivity_zz": 3.793, "gap_ev": {"r2scan": 4.223, "hse06": 5.169, "dielectric_dependent_pbe0": 6.024, "dielectric_dependent_pbe0_with_vibrations": 5.722}, "cations": {"Al": {"anions_around": 4.083, "median_bond_angstrom": 1.76}, "Pr": {"anions_around": 6.821, "median_bond_angstrom": 2.473}}, "largest_force_left_ev_angstrom": 0.041, "structure_from_learned_potential": {"lattice_angstrom": [[11.563, 0.0, 0.0], [0.0, 11.563, 0.0], [0.0, 0.0, 11.563]], "sites_fractional": [["O", 0.9684, 0.5683, 0.6984], ["Al", 0.0179, 0.2473, 0.1161], ["Pr", 0.2826, 0.4097, 0.4764], ["Al", 0.3396, 0.9175, 0.6939], ["O", 0.1183, 0.401, 0.8378], ["O", 0.0677, 0.8241, 0.8144], ["O", 0.7512, 0.9761, 0.9954], ["Al", 0.0764, 0.6837, 0.4679], ["Al", 0.1057, 0.8496, 0.2545], ["Pr", 0.8422, 0.1501, 0.907], ["O", 0.9567, 0.8539, 0.2662], ["O", 0.7936, 0.1768, 0.5977], ["Pr", 0.133, 0.009, 0.9576], ["Pr", 0.6261, 0.3703, 0.8884], ["O", 0.7304, 0.6689, 0.4918], ["O", 0.2131, 0.9996, 0.6794], ["O", 0.9252, 0.55, 0.1877], ["O", 0.6374, 0.1423, 0.8393], ["Pr", 0.2953, 0.414, 0.9326], ["O", 0.7594, 0.4715, 0.9991], ["Pr", 0.1239, 0.5494, 0.1803], ["Al", 0.9728, 0.4838, 0.5708], ["O", 0.4802, 0.3805, 0.3797], ["O", 0.7522, 0.7872, 0.1398], ["O", 0.5386, 0.7766, 0.9236], ["Pr", 0.8393, 0.6795, 0.3038], ["O", 0.4423, 0.2948, 0.8545], ["Pr", 0.4899, 0.195, 0.6778], ["O", 0.329, 0.7838, 0.7678], ["Pr", 0.4233, 0.1453, 0.9894], ["O", 0.4877, 0.6288, 0.5144], ["O", 0.0696, 0.6296, 0.9611], ["Pr", 0.5749, 0.887, 0.1918], ["O", 0.4152, 0.9898, 0.3093], ["O", 0.288, 0.5675, 0.0707], ["O", 0.0695, 0.1346, 0.5567], ["O", 0.1424, 0.3332, 0.1335], ["Pr", 0.8125, 0.7081, 0.6867], ["O", 0.3692, 0.9019, 0.5382], ["O", 0.8927, 0.0479, 0.4181], ["O", 0.9227, 0.3106, 0.0189], ["Pr", 0.6686, 0.6394, 0.0051], ["Pr", 0.7342, 0.0083, 0.514], ["O", 0.4461, 0.0058, 0.7609], ["Pr", 0.3407, 0.7157, 0.3908], ["O", 0.2933, 0.534, 0.314], ["Al", 0.9999, 0.7583, 0.931], ["O", 0.6039, 0.7952, 0.6547], ["O", 0.0837, 0.381, 0.5614], ["Al", 0.2561, 0.2516, 0.1984], ["O", 0.6209, 0.3538, 0.6557], ["O", 0.7182, 0.3009, 0.361], ["Pr", 0.2372, 0.0842, 0.4756], ["O", 0.2048, 0.8573, 0.1321], ["O", 0.9414, 0.2373, 0.2477], ["O", 0.5376, 0.0848, 0.4983], ["O", 0.2468, 0.168, 0.904], ["O", 0.244, 0.2534, 0.3494], ["O", 0.3096, 0.2445, 0.5989], ["Pr", 0.9362, 0.2431, 0.4521], ["O", 0.3821, 0.306, 0.1313], ["O", 0.1324, 0.7163, 0.3256], ["O", 0.2073, 0.6363, 0.533], ["O", 0.4495, 0.7184, 0.1985], ["O", 0.4114, 0.9492, 0.0821], ["Pr", 0.3537, 0.7506, 0.0162], ["Pr", 0.1436, 0.2341, 0.729], ["Pr", 0.8751, 0.0306, 0.2246], ["Pr", 0.167, 0.6483, 0.7368], ["O", 0.6789, 0.0305, 0.2855], ["Al", 0.8281, 0.8515, 0.0242], ["Pr", 0.9395, 0.4714, 0.8933], ["O", 0.0037, 0.1039, 0.0689], ["Al", 0.7678, 0.3124, 0.6579], ["O", 0.9786, 0.5698, 0.4434], ["Al", 0.4743, 0.9589, 0.4463], ["O", 0.3251, 0.5354, 0.7745], ["O", 0.9775, 0.8706, 0.0317], ["Al", 0.5963, 0.7357, 0.5157], ["Pr", 0.0105, 0.9573, 0.6562], ["O", 0.843, 0.7419, 0.913], ["Pr", 0.6268, 0.9351, 0.8194], ["O", 0.8215, 0.3253, 0.7977], ["O", 0.0093, 0.0929, 0.817], ["O", 0.1915, 0.9538, 0.3239], ["O", 0.2573, 0.1088, 0.1436], ["O", 0.57, 0.8445, 0.4129], ["O", 0.5059, 0.5199, 0.9797], ["Pr", 0.4898, 0.6416, 0.7512], ["O", 0.8392, 0.4088, 0.5614], ["O", 0.6688, 0.5434, 0.2587], ["O", 0.0049, 0.7837, 0.5535], ["Pr", 0.7889, 0.383, 0.1783], ["Pr", 0.4579, 0.4967, 0.1927], ["Al", 0.2984, 0.9741, 0.2013], ["O", 0.681, 0.5878, 0.7932], ["Pr", 0.6432, 0.4639, 0.4601], ["O", 0.8047, 0.9188, 0.6934], ["O", 0.6296, 0.2652, 0.1077], ["Pr", 0.5603, 0.2063, 0.2921]]}, "structure_after_r2scan": {"lattice_angstrom": [[11.576, -0.286, 0.23], [-0.286, 11.811, 0.039], [0.23, 0.039, 11.059]], "sites_fractional": [["O", 0.9604, 0.5573, 0.6941], ["Al", 0.011, 0.2512, 0.1135], ["Pr", 0.304, 0.4202, 0.5146], ["Al", 0.3245, 0.9023, 0.7163], ["O", 0.1227, 0.4204, 0.8407], ["O", 0.0155, 0.7795, 0.7482], ["O", 0.7484, 0.9732, 0.0106], ["Al", 0.0694, 0.6908, 0.4639], ["Al", 0.1191, 0.8526, 0.2406], ["Pr", 0.8349, 0.1505, 0.905], ["O", 0.9718, 0.8611, 0.236], ["O", 0.8111, 0.1633, 0.6032], ["Pr", 0.1477, 0.029, 0.9509], ["Pr", 0.6293, 0.4091, 0.8417], ["O", 0.7258, 0.676, 0.467], ["O", 0.1958, 0.9714, 0.742], ["O", 0.9254, 0.5406, 0.1829], ["O", 0.6274, 0.1271, 0.858], ["Pr", 0.3048, 0.4068, 0.9321], ["O", 0.7467, 0.4801, 0.9886], ["Pr", 0.1238, 0.5292, 0.21], ["Al", 0.9775, 0.4756, 0.5641], ["O", 0.4785, 0.386, 0.3999], ["O", 0.7577, 0.7913, 0.1532], ["O", 0.5475, 0.7751, 0.9399], ["Pr", 0.8647, 0.6909, 0.3019], ["O", 0.4627, 0.2996, 0.8678], ["Pr", 0.4762, 0.1749, 0.7054], ["O", 0.3189, 0.766, 0.7932], ["Pr", 0.4739, 0.1662, 0.0197], ["O", 0.4804, 0.6312, 0.5123], ["O", 0.0574, 0.6424, 0.942], ["Pr", 0.585, 0.8972, 0.1943], ["O", 0.4252, 0.0123, 0.3199], ["O", 0.2789, 0.5663, 0.0747], ["O", 0.0876, 0.128, 0.558], ["O", 0.1413, 0.3304, 0.1323], ["Pr", 0.8221, 0.7113, 0.6675], ["O", 0.3541, 0.9053, 0.5515], ["O", 0.9109, 0.0356, 0.4265], ["O", 0.9121, 0.3099, 0.02], ["Pr", 0.6578, 0.6382, 0.0426], ["Pr", 0.737, 0.0009, 0.5201], ["O", 0.4403, 0.9854, 0.7741], ["Pr", 0.3373, 0.7277, 0.4005], ["O", 0.2878, 0.5376, 0.3427], ["Al", 0.9829, 0.7584, 0.8999], ["O", 0.6083, 0.7974, 0.6505], ["O", 0.091, 0.3812, 0.5628], ["Al", 0.2561, 0.2562, 0.1951], ["O", 0.6239, 0.319, 0.6398], ["O", 0.7177, 0.3183, 0.3715], ["Pr", 0.2525, 0.0989, 0.4634], ["O", 0.2156, 0.8793, 0.11], ["O", 0.9314, 0.2388, 0.2515], ["O", 0.5439, 0.0786, 0.5212], ["O", 0.2454, 0.2005, 0.8948], ["O", 0.2405, 0.2608, 0.3524], ["O", 0.3145, 0.2354, 0.6072], ["Pr", 0.9569, 0.2327, 0.4557], ["O", 0.3802, 0.3267, 0.1275], ["O", 0.1319, 0.718, 0.3103], ["O", 0.1911, 0.6754, 0.5467], ["O", 0.4537, 0.72, 0.2038], ["O", 0.4337, 0.9616, 0.0858], ["Pr", 0.3544, 0.7522, 0.0226], ["Pr", 0.1349, 0.2447, 0.7324], ["Pr", 0.8799, 0.03, 0.2262], ["Pr", 0.1627, 0.6199, 0.75], ["O", 0.6893, 0.0326, 0.3042], ["Al", 0.8293, 0.8529, 0.0202], ["Pr", 0.937, 0.475, 0.9003], ["O", 0.003, 0.1113, 0.0666], ["Al", 0.7721, 0.2956, 0.6474], ["O", 0.997, 0.5602, 0.4314], ["Al", 0.4716, 0.9607, 0.4612], ["O", 0.3336, 0.5069, 0.7205], ["O", 0.9771, 0.8825, 0.9842], ["Al", 0.5944, 0.7355, 0.5078], ["Pr", 0.0072, 0.958, 0.6517], ["O", 0.8221, 0.7347, 0.9154], ["Pr", 0.6232, 0.9268, 0.8272], ["O", 0.8171, 0.3246, 0.7938], ["O", 0.0028, 0.1005, 0.8083], ["O", 0.2112, 0.9415, 0.3254], ["O", 0.2737, 0.1163, 0.1456], ["O", 0.5543, 0.8469, 0.414], ["O", 0.4987, 0.5394, 0.9439], ["Pr", 0.4839, 0.6439, 0.7516], ["O", 0.8496, 0.3926, 0.5487], ["O", 0.6517, 0.5375, 0.2365], ["O", 0.957, 0.7781, 0.5012], ["Pr", 0.7792, 0.3844, 0.1785], ["Pr", 0.4457, 0.499, 0.2166], ["Al", 0.3153, 0.9836, 0.1978], ["O", 0.6615, 0.5596, 0.7021], ["Pr", 0.6463, 0.4716, 0.4829], ["O", 0.8067, 0.9179, 0.6992], ["O", 0.6208, 0.2397, 0.1338], ["Pr", 0.5662, 0.2076, 0.3358]]}, "run_times": ["r²SCAN and HSE06 on the channel's crystal in our DFT code (8 atoms): 55 s on 16 vCPUs (Intel Xeon).", "melt, quench and vibrations of the glass with PET-MAD, 6 runs (100 atoms): 1,704 to 2,248 s each on 4 vCPUs (AMD EPYC).", "r²SCAN relaxation of the glass in our DFT code, 6 runs (100 atoms): 174 to 504 s each on 16 vCPUs (AMD EPYC).", "levels of the glass in our DFT code, once with HSE06 and twice with dielectric-dependent PBE0, 6 runs (100 atoms): 369 to 970 s each on 16 vCPUs (AMD EPYC, Intel Xeon).", "melt and quench of the insulator on the channel with PET-MAD, 10 runs (229 atoms): 411 to 1,813 s each on 16 vCPUs (AMD EPYC, Intel Xeon).", "r²SCAN relaxation of the stack in our DFT code, 10 runs (229 atoms): 398 to 864 s each on 16 vCPUs (AMD EPYC, Intel Xeon)."]}